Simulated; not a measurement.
{"defect": "a vacancy of O", "place": "5.6 Å from the electrode's outer plane at interface 1, in the amorphous Al₂O₃", "stack": "amorphous Al₂O₃ between Pt(111) electrodes", "series": ["A vacancy of O, in a stack of amorphous Al₂O₃ between Pt(111) electrodes, by its depth"], "model": "The clean cell has 220 atoms and an area of 101 Å², with sides of 10.0 and 10.0 Å. It repeats the electrode and the oxide with no vacuum, so it's a shorted capacitor with two interfaces, whose outer planes of metal are 18.4 Å apart. The electrode is 5 atomic planes of fcc Pt(111). It has r²SCAN's lattice. The oxide has its exact formula, with no further oxygen for the electrode. So thin a glass lies partly in layers along the electrodes. In r²SCAN this glass's bands lie about 0.5 eV lower in its middle than near its faces, which a charged defect feels, and which the given edges average out. The learned potential PET-MAD melted the oxide and cooled it over 19 ps to its bulk's density, with springs that kept the electrode whole and the layers from mixing. r²SCAN took the lowest of 3 such stacks, tried 14 local disturbances on it (none of the last round lowered it by over 0.06 eV), and relaxed its atoms and period. It is one model, and a real interface has many structures. A barrier comes from a straight line through the oxide's inner potentials, extended towards the metal, though in a glass they can bend. ", "method": "Plane-wave PAW DFT, with waves that fade out about a cutoff of 510 eV and end at 561, a shifted 2×2×1 k-mesh and 0.2 eV of Gaussian smearing, extrapolated to none. The meta-GGA r²SCAN and the screened hybrid HSE06 each relaxed all the atoms, and the meta-GGA LAK is a single point on r²SCAN's structures. Each functional's last run had a search for lower electronic states, and a free spin unless a note says otherwise. A hybrid gives the oxide the widest gap of these, and is the least suited to the metal. The learned potential PET-MAD relaxed 20 starts at this site. r²SCAN relaxed 3 of the resulting forms and the unrelaxed site, and then the lowest with its ions moved as for a higher and a lower charge. HSE06 began from r²SCAN's lowest, from any near rival of another charge, from the unrelaxed site, and with those moves if a level lay near the Fermi level. Before r²SCAN's lowest form was chosen, another learned potential relaxed 64 distortions of the best so far, which gave no new form to try. The lattice is the clean stack's. Every formation energy includes r²SCAN's step to a 4×4×1 mesh, which is +0.05 eV. The oxide's band edges are its bulk's in the same functional, lined up by the potential at its inner atoms. A glass's lie in the tails of its bands. The cell is neutral, so any charge on the defect comes from the electrodes, whose Fermi level sets it. Every value is for this cell's 9.9 × 10¹³ defects per cm², with no correction to a lone defect. Inside the oxide that density favours smaller charges, lowers a positive defect's levels and raises a negative one's. No value has vibrations or temperature.", "known_errors": "Against 10 measured barriers for electrons, in stacks with stoichiometric interfaces, HSE06 was 1.34 eV off on average (42% of their size), mostly too low. That failed our check, as it did no better between like cases than predicting no change. Against 8 measured barriers for electrons, in stacks with oxidised interfaces, HSE06 was 0.80 eV off on average (25% of their size), mostly too low. That failed our check, as it did no better between like cases than predicting no change. A defect's shift of the barrier had the measured sign in 9 of 9 cases in HSE06, as a median over sites, though 7 of those medians were under 0.1 eV. No formation energy or size of a shift was checked. Where this model's barriers differ from a real gate's, a defect inside the oxide can take another charge there, and its energy differs by about its charge times that. In r²SCAN, doubling the cell's area (at one k-point) lowered the formation energies of charged defects inside the oxide by 0.07 to 0.21 eV in HfO₂ (four cases, averaging 3.5% of their mean size) and by 0.4 to 0.5 eV in SiO₂ (three, 23%). It moved two in amorphous Al₂O₃ by −0.1 and +0.7 eV, the second of which had rebuilt the small cell's glass, and two at an interface by up to 0.06 eV. A harder search, from other random starts, agreed within 0.02 eV in 22 of 23 sampled cases, and lowered one O vacancy in a glass by 1.4 eV (23%). Both used only PET-MAD. Further starts from another learned potential lowered 5 of 50 cases by over 0.1 eV, by a median of 0.4 eV (19%) and up to 4.8, and the method says whether this case had those. No search annealed, so a lower form can still be missed, above all in a glass.", "notes": ["In every relaxation with r²SCAN the vacancy hopped or its surroundings rebonded, so those values are of what it became. The place, bonds and peaks given are the first site's, and it may now lie several Å from there.", "It's only metastable here: a relaxation in which the vacancy hopped or its surroundings rebonded gave a lower formation energy, of about 2.27 eV in HSE06.", "In HSE06 and r²SCAN the bonding also changed over 5 Å from the defect (5 bonds), which is particular to this model, and the bands' shifts include that dipole. Atoms there moved by up to 1.2 Å, so in another cell the energy could differ by half an eV or more.", "By a continuum model that is good to about a factor of two, with a charge of +2 its periodic copies raise the formation energy by roughly 0.3 eV, against a lone defect's between the same electrodes.", "With a free spin HSE06 makes a false magnet of this electrode (0.50 μB on its average atom), so its values here have no spin.", "With a free spin LAK makes a false magnet of this electrode (0.47 μB on its average atom), so its values here have no spin."], "conventions": "A formation energy exchanges atoms with O₂ molecules. Edges and peaks count from the Fermi level, and the near atoms' places from the defect, with z rising through the oxide from interface 1 to 2. The barrier runs from the Fermi level to the oxide's conduction edge, and HSE06's is for its own relaxed stack. The bands' shift fades towards a far electrode because the two are shorted. A peak is one in the density of Kohn–Sham states on the oxide's atoms near the defect, between −5 and +2.8 eV, and isn't a charge transition level. An orbital of both spins that lay wholly on those atoms would count as two states. The defect's charge state counts from the clean site, and is inferred from the count of electrons, the spin and the electrode's gain of Bader electrons, where those agree. Other charge states are given if they were found within 0.7 eV in r²SCAN, or 0.35 in HSE06. The electrode's gain is a tenth to four fifths of the charge, since the oxide's polarisation offsets part of it, and its outer layer can take part. The energy of moving this site's O atom elsewhere is the vacancy's formation energy plus that of the O in its new place, in a separate cell with r²SCAN's structure, so the two don't interact. A negative scavenging energy means that the electrode's interior would take it. An O that is added at the interface often takes another's site and pushes that one along it or into the oxide, so its energy depends on this model's structure.", "the_site_in_the_clean_stack_in_r²SCAN": [{"atom": "O168", "bonds_angstrom": ["Al 1.83", "Al 1.84", "Al 1.95", "Al 2.12"], "bader_charge": -1.75}], "formation_energy_eV": {"HSE06": 4.34, "LAK": 2.19, "r²SCAN": 2.34}, "inferred_charge_state": {"HSE06": "+2", "LAK": "+2", "r²SCAN": "+2"}, "scavenging_energies_eV": {"between the electrode's inner atoms": {"HSE06": 5.19, "LAK": 3.07, "r²SCAN": 3.22}}, "moving_its_O_to_the_nearer_interface_eV": {"HSE06": 3.53, "LAK": 1.27, "r²SCAN": 1.35}, "electron_barrier_of_the_clean_interface_eV": {"HSE06": 2.93, "LAK": 2.68, "r²SCAN": 2.67}, "agreement_of_the_functionals": {"formation_energy": "the same sign in all, with a spread of 2.15 eV, or 73% of its mean size"}, "relaxed_structure": {"HSE06": {"bonds_angstrom": {"Al152": {"O144": 1.73, "O180": 1.74, "O153": 1.76, "O157": 1.96}, "Al200": {"O109": 1.76, "O92": 1.79, "O215": 1.82, "O113": 1.84, "O157": 1.95}, "Al104": {"O87": 1.71, "O153": 1.75, "O117": 1.76, "O113": 1.86}, "Al143": {"O147": 1.73, "O220": 1.78, "O215": 1.81, "O193": 1.83}}, "distances_across_the_vacancy_angstrom": {"Al152–Al104": {"now": 3.21, "clean": 2.68}, "Al152–Al200": {"now": 2.9, "clean": 2.93}, "Al200–Al143": {"now": 3.41, "clean": 2.94}, "Al200–Al104": {"now": 2.91, "clean": 2.95}, "Al104–Al143": {"now": 3.66, "clean": 3.48}, "Al152–Al143": {"now": 4.17, "clean": 3.71}}, "new_bonds_between_host_atoms_angstrom": {"Pt58–Pt72": 2.83, "Al93–O186": 2.06, "O113–Al200": 1.84, "Al152–O157": 1.96}, "broken_bonds_angstrom": {"Pt72–O183": 3.1, "Al80–O113": 2.6, "O112–Al126": 2.41, "O213–Al217": 2.78}, "largest_move_of_a_host_atom_angstrom": {"within 5 Å": 0.77, "beyond": 0.42}, "near_atoms_angstrom": {"Al200": [1.49, -1.05, 0.07], "O215": [0.85, -0.36, 1.63], "O153": [-0.42, 0.52, -1.81], "Al152": [-1.05, -1.04, -1.32], "O157": [-0.16, -2.08, 0.08], "Al104": [0.93, 1.49, -1.24], "Al143": [-0.19, 1.01, 2.21], "O113": [2.33, 0.44, -0.6], "O117": [0.55, 2.42, 0.2], "O92": [1.46, -1.64, -1.62], "O180": [-2.63, -0.64, -0.7], "O147": [-1.78, 1.43, 1.66], "Al173": [-3.03, 0.82, 0.35], "Al137": [-0.98, -2.55, 1.62], "O189": [-2.46, 1.94, -0.93], "O144": [-0.84, -2.38, -2.38], "O193": [1.4, 1.82, 2.62], "O109": [2.98, -1.75, 0.7], "O87": [1.93, 2.33, -2.35], "O220": [-0.5, 0.61, 3.92]}}, "r²SCAN": {"bonds_angstrom": {"Al152": {"O180": 1.7, "O92": 1.75, "O144": 1.75, "O153": 1.8}, "Al200": {"O92": 1.68, "O109": 1.74, "O215": 1.74, "O157": 1.77}, "Al104": {"O92": 1.79, "O153": 1.8, "O117": 1.83, "O87": 1.84, "O113": 2.0}, "Al143": {"O147": 1.75, "O220": 1.77, "O215": 1.82, "O193": 1.85}}, "distances_across_the_vacancy_angstrom": {"Al152–Al104": {"now": 2.65, "clean": 2.68}, "Al152–Al200": {"now": 2.93, "clean": 2.92}, "Al200–Al143": {"now": 3.24, "clean": 2.95}, "Al200–Al104": {"now": 3.31, "clean": 2.97}, "Al104–Al143": {"now": 3.93, "clean": 3.48}, "Al152–Al143": {"now": 4.1, "clean": 3.71}}, "new_bonds_between_host_atoms_angstrom": {"Pt67–Al211": 2.93, "O92–Al104": 1.79, "O92–Al152": 1.75, "Al155–O162": 1.91}, "broken_bonds_angstrom": {"Pt66–Al107": 3.16, "Pt67–O162": 3.13, "Pt68–O134": 2.94, "Al80–O92": 3.18, "O92–Al155": 3.4, "Al93–O186": 2.54, "Al146–O158": 2.77, "Al146–O213": 3.2, "O180–Al217": 3.05}, "largest_move_of_a_host_atom_angstrom": {"within 5 Å": 1.62, "beyond": 1.16}}}, "electrons": {"HSE06": {"oxide_edges_nearest_the_defect_in_the_clean_stack_eV": {"valence": -2.63, "conduction": 2.8}, "those_edges_as_the_layer_of_defects_shifts_them_eV": {"valence": -3.43, "conduction": 2.01}, "peaks_that_it_adds_in_that_gap": "none found", "bader_electrons_gained_by_the_electrode": 1.07, "bader_charges": {"Al152": 2.56, "Al200": 2.57, "Al104": 2.57, "Al143": 2.56}, "their_changes_from_the_clean_stack": {"Al152": 0.0, "Al200": -0.01, "Al104": -0.01, "Al143": -0.02}, "shift_of_the_oxide's_bands_eV_by_distance_from_that_interface": {"4 Å": -0.62, "7 Å": -0.83, "10 Å": -0.6, "12 Å": -0.37, "15 Å": -0.23}}, "LAK": {"oxide_edges_nearest_the_defect_in_the_clean_stack_eV": {"valence": -1.94, "conduction": 2.54}, "those_edges_as_the_layer_of_defects_shifts_them_eV": {"valence": -2.37, "conduction": 2.12}, "peaks_that_it_adds_in_that_gap": "none found", "bader_electrons_gained_by_the_electrode": 0.93, "bader_charges": {"Al152": 2.58, "Al200": 2.58, "Al104": 2.6, "Al143": 2.58}, "their_changes_from_the_clean_stack": {"Al152": 0.0, "Al200": -0.01, "Al104": 0.0, "Al143": -0.01}, "shift_of_the_oxide's_bands_eV_by_distance_from_that_interface": {"4 Å": -0.3, "7 Å": -0.49, "10 Å": -0.42, "12 Å": -0.26, "15 Å": -0.14}}, "r²SCAN": {"oxide_edges_nearest_the_defect_in_the_clean_stack_eV": {"valence": -1.84, "conduction": 2.53}, "those_edges_as_the_layer_of_defects_shifts_them_eV": {"valence": -2.24, "conduction": 2.13}, "peaks_that_it_adds_in_that_gap": "none found", "bader_electrons_gained_by_the_electrode": 0.88, "bader_charges": {"Al152": 2.57, "Al200": 2.58, "Al104": 2.59, "Al143": 2.58}, "their_changes_from_the_clean_stack": {"Al152": 0.0, "Al200": -0.01, "Al104": 0.0, "Al143": -0.01}, "spin_on_the_near_atoms_muB": 0.0, "shift_of_the_oxide's_bands_eV_by_distance_from_that_interface": {"4 Å": -0.28, "7 Å": -0.47, "10 Å": -0.4, "12 Å": -0.25, "15 Å": -0.13}}}, "run_times": ["search of the defect's forms with the learned potential PET-MAD, 3 runs (219 to 221 atoms): 181 to 412 s each on 16 vCPUs (AMD EPYC).", "relaxation with r²SCAN, 20 runs (219 to 221 atoms): 62 to 1,628 s each on 16 vCPUs (AMD EPYC, AMD EPYC 9755, Intel Xeon, Intel Xeon Platinum 8488C).", "single point with r²SCAN, 4 runs (219 to 221 atoms): 890 to 1,507 s each on 16 vCPUs (AMD EPYC, Intel Xeon).", "relaxations with a learned potential, and not DFT, 3 runs (219 to 221 atoms): 7 to 16 s each on one shared H100.", "single point with r²SCAN, 3 runs (220 to 221 atoms): 96 to 277 s each on 32 vCPUs (AMD EPYC, AMD EPYC 9755).", "single point with r²SCAN (219 atoms): 12 s on one H100.", "relaxation with r²SCAN, 4 runs (220 to 221 atoms): 12 to 18 s each on one H100.", "single point with HSE06, 2 runs (220 atoms): 48 to 254 s each on one H200.", "relaxation with HSE06, 4 runs (219 to 220 atoms): 27 to 56 s each on one H100.", "single point with HSE06, 3 runs (219 to 221 atoms): 46 to 49 s each on one H100.", "single point with LAK, 4 runs (220 to 221 atoms): 263 to 2,318 s each on 16 vCPUs (AMD EPYC, Intel Xeon 6975P-C).", "single point with LAK (219 atoms): 18 s on one H100.", "survey of an interstitial's places with the learned potential PET-MAD, 2 runs (221 atoms): 98 to 102 s each on 16 vCPUs (AMD EPYC).", "single point with PBEsol, 3 runs (220 to 221 atoms): 313 to 1,290 s each on 16 vCPUs (AMD EPYC, AMD EPYC 9755).", "single point with HSE06 (221 atoms): 2,795 s on 32 vCPUs (AMD EPYC 9755)."]}